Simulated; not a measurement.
{"series": "H₂O splitting across the bonds of amorphous Al₂SiO₅", "what_changes": "the bond", "about": "These values are gathered from the members' own records, and the series may have further members that aren't given here. A pair of members is compared in the methods that have both. The methods disagree on it if two put it in opposite orders, each by more than any stated margin, and it's otherwise too close to tell if one is within that margin. Signs are counted likewise. A percentage is null where the mean size is within the margin. Agreement between methods doesn't show that they're right.", "quantities": [{"quantity": "the lowest top over the free gas, in eV", "methods_and_checks": ["Plane-wave PAW DFT in VASP 6.6.1, at Γ, in periodic amorphous cells with no surface, which a learned potential quenched or annealed and DFT relaxed. The learned potential PET-MAD searched the bonds, and r²SCAN+rVV10 repeated a few. The other methods are single points at its structures. A molecule H–Y splits across a bond M–X, to give M–Y and X–H. It reacts, with no second one to help it, and energies have no zero-point term. A top is a path's highest saddle, and its barrier counts from the lowest minimum found before it, inside the film. A lowest value is among the few bonds that DFT repeated, and a typical one is a mean over about three near the potential's median. Energies over the free gas include the strain of making room in a cell of fixed volume, which a surface would spare, and which can outweigh the bonds' own energies in a dense film or for a large molecule. At a metal, Y usually ends among several cations, of which M is only one and needn't be the nearest, so a film's different bonds can give much the same products. In a silicate X may have no second Si, so that the reaction there cuts no bridge between two Si. These reactions missed our thin check against measurements: the lowest energies of reaction were about 1.1 eV (530%) too low, the measured ones lay between our lowest and typical ones, and one of three orders was wrong. In small molecules all four functionals put such tops about 0.2 eV (15%) under CCSD(T)'s, so their agreement doesn't bound the error. A typical value is also unsure by about 0.2 eV (11 to 27%), from the choice of bonds. In films with a metal, a harder search moved values by up to 0.4 eV (about half their size), and a large molecule's typical ones by far more."], "members": [{"member": "Al–O", "note": "The path's own end is only 0.01 eV under its top, so the way on to the products' lowest form may pass higher.", "r²SCAN+rVV10": -1.19, "r²SCAN": -0.99, "rev-vdW-DF2": -0.96, "PBE0-D3(BJ)": -1.13}, {"member": "Si–O", "note": "M and X stay bonded.", "r²SCAN+rVV10": -0.44, "r²SCAN": -0.21, "rev-vdW-DF2": -0.13, "PBE0-D3(BJ)": -0.33}], "agreement": {"margin": 0.1, "all methods": {"on_each_member's_sign": {"agree": 2, "disagree": 0}, "on_each_pair's_order": {"agree": 1, "disagree": 0}}, "r²SCAN against r²SCAN+rVV10": {"on_each_member's_sign": {"agree": 2, "disagree": 0}, "on_each_pair's_order": {"agree": 1, "disagree": 0}, "mean_difference": 0.215, "mean_absolute_difference_as_percent_of_the_mean_size": 26.4, "mean_absolute_difference_in_changes_between_members_as_percent_of_their_mean_size": 4.0}, "rev-vdW-DF2 against r²SCAN+rVV10": {"on_each_member's_sign": {"agree": 2, "disagree": 0}, "on_each_pair's_order": {"agree": 1, "disagree": 0}, "mean_difference": 0.27, "mean_absolute_difference_as_percent_of_the_mean_size": 33.1, "mean_absolute_difference_in_changes_between_members_as_percent_of_their_mean_size": 10.7}, "PBE0-D3(BJ) against r²SCAN+rVV10": {"on_each_member's_sign": {"agree": 2, "disagree": 0}, "on_each_pair's_order": {"agree": 1, "disagree": 0}, "mean_difference": 0.085, "mean_absolute_difference_as_percent_of_the_mean_size": 10.4, "mean_absolute_difference_in_changes_between_members_as_percent_of_their_mean_size": 6.7}}}, {"quantity": "the barrier at the bond with the lowest top, in eV", "methods_and_checks": ["Plane-wave PAW DFT in VASP 6.6.1, at Γ, in periodic amorphous cells with no surface, which a learned potential quenched or annealed and DFT relaxed. The learned potential PET-MAD searched the bonds, and r²SCAN+rVV10 repeated a few. The other methods are single points at its structures. A molecule H–Y splits across a bond M–X, to give M–Y and X–H. It reacts, with no second one to help it, and energies have no zero-point term. A top is a path's highest saddle, and its barrier counts from the lowest minimum found before it, inside the film. A lowest value is among the few bonds that DFT repeated, and a typical one is a mean over about three near the potential's median. Energies over the free gas include the strain of making room in a cell of fixed volume, which a surface would spare, and which can outweigh the bonds' own energies in a dense film or for a large molecule. At a metal, Y usually ends among several cations, of which M is only one and needn't be the nearest, so a film's different bonds can give much the same products. In a silicate X may have no second Si, so that the reaction there cuts no bridge between two Si. These reactions missed our thin check against measurements: the lowest energies of reaction were about 1.1 eV (530%) too low, the measured ones lay between our lowest and typical ones, and one of three orders was wrong. In small molecules all four functionals put such tops about 0.2 eV (15%) under CCSD(T)'s, so their agreement doesn't bound the error. A typical value is also unsure by about 0.2 eV (11 to 27%), from the choice of bonds. In films with a metal, a harder search moved values by up to 0.4 eV (about half their size), and a large molecule's typical ones by far more."], "members": [{"member": "Al–O", "note": "The path's own end is only 0.01 eV under its top, so the way on to the products' lowest form may pass higher.", "r²SCAN+rVV10": 0.55, "r²SCAN": 0.53, "rev-vdW-DF2": 0.64, "PBE0-D3(BJ)": 0.5}, {"member": "Si–O", "note": "M and X stay bonded.", "r²SCAN+rVV10": 0.33, "r²SCAN": 0.31, "rev-vdW-DF2": 0.51, "PBE0-D3(BJ)": 0.34}], "agreement": {"margin": 0.1, "all methods": {"on_each_member's_sign": {"agree": 2, "disagree": 0}, "on_each_pair's_order": {"agree": 1, "disagree": 0}}, "r²SCAN against r²SCAN+rVV10": {"on_each_member's_sign": {"agree": 2, "disagree": 0}, "on_each_pair's_order": {"agree": 1, "disagree": 0}, "mean_difference": -0.02, "mean_absolute_difference_as_percent_of_the_mean_size": 4.5, "mean_absolute_difference_in_changes_between_members_as_percent_of_their_mean_size": 0.0}, "rev-vdW-DF2 against r²SCAN+rVV10": {"on_each_member's_sign": {"agree": 2, "disagree": 0}, "on_each_pair's_order": {"agree": 1, "disagree": 0}, "mean_difference": 0.135, "mean_absolute_difference_as_percent_of_the_mean_size": 30.7, "mean_absolute_difference_in_changes_between_members_as_percent_of_their_mean_size": 40.9}, "PBE0-D3(BJ) against r²SCAN+rVV10": {"on_each_member's_sign": {"agree": 2, "disagree": 0}, "on_each_pair's_order": {"agree": 1, "disagree": 0}, "mean_difference": -0.02, "mean_absolute_difference_as_percent_of_the_mean_size": 6.8, "mean_absolute_difference_in_changes_between_members_as_percent_of_their_mean_size": 27.3}}}, {"quantity": "the lowest energy of reaction, in eV", "methods_and_checks": ["Plane-wave PAW DFT in VASP 6.6.1, at Γ, in periodic amorphous cells with no surface, which a learned potential quenched or annealed and DFT relaxed. The learned potential PET-MAD searched the bonds, and r²SCAN+rVV10 repeated a few. The other methods are single points at its structures. A molecule H–Y splits across a bond M–X, to give M–Y and X–H. It reacts, with no second one to help it, and energies have no zero-point term. A top is a path's highest saddle, and its barrier counts from the lowest minimum found before it, inside the film. A lowest value is among the few bonds that DFT repeated, and a typical one is a mean over about three near the potential's median. Energies over the free gas include the strain of making room in a cell of fixed volume, which a surface would spare, and which can outweigh the bonds' own energies in a dense film or for a large molecule. At a metal, Y usually ends among several cations, of which M is only one and needn't be the nearest, so a film's different bonds can give much the same products. In a silicate X may have no second Si, so that the reaction there cuts no bridge between two Si. These reactions missed our thin check against measurements: the lowest energies of reaction were about 1.1 eV (530%) too low, the measured ones lay between our lowest and typical ones, and one of three orders was wrong. In small molecules all four functionals put such tops about 0.2 eV (15%) under CCSD(T)'s, so their agreement doesn't bound the error. A typical value is also unsure by about 0.2 eV (11 to 27%), from the choice of bonds. In films with a metal, a harder search moved values by up to 0.4 eV (about half their size), and a large molecule's typical ones by far more."], "members": [{"member": "Al–O", "note": "M and X stay bonded.", "r²SCAN+rVV10": -1.88, "r²SCAN": -1.63, "rev-vdW-DF2": -1.64, "PBE0-D3(BJ)": -1.74}, {"member": "Si–O", "r²SCAN+rVV10": -1.08, "r²SCAN": -0.87, "rev-vdW-DF2": -0.83, "PBE0-D3(BJ)": -1.03}], "agreement": {"margin": 0.1, "all methods": {"on_each_member's_sign": {"agree": 2, "disagree": 0}, "on_each_pair's_order": {"agree": 1, "disagree": 0}}, "r²SCAN against r²SCAN+rVV10": {"on_each_member's_sign": {"agree": 2, "disagree": 0}, "on_each_pair's_order": {"agree": 1, "disagree": 0}, "mean_difference": 0.23, "mean_absolute_difference_as_percent_of_the_mean_size": 15.5, "mean_absolute_difference_in_changes_between_members_as_percent_of_their_mean_size": 5.0}, "rev-vdW-DF2 against r²SCAN+rVV10": {"on_each_member's_sign": {"agree": 2, "disagree": 0}, "on_each_pair's_order": {"agree": 1, "disagree": 0}, "mean_difference": 0.245, "mean_absolute_difference_as_percent_of_the_mean_size": 16.6, "mean_absolute_difference_in_changes_between_members_as_percent_of_their_mean_size": 1.3}, "PBE0-D3(BJ) against r²SCAN+rVV10": {"on_each_member's_sign": {"agree": 2, "disagree": 0}, "on_each_pair's_order": {"agree": 1, "disagree": 0}, "mean_difference": 0.095, "mean_absolute_difference_as_percent_of_the_mean_size": 6.4, "mean_absolute_difference_in_changes_between_members_as_percent_of_their_mean_size": 11.2}}}, {"quantity": "a typical top over the free gas, in eV", "methods_and_checks": ["Plane-wave PAW DFT in VASP 6.6.1, at Γ, in periodic amorphous cells with no surface, which a learned potential quenched or annealed and DFT relaxed. The learned potential PET-MAD searched the bonds, and r²SCAN+rVV10 repeated a few. The other methods are single points at its structures. A molecule H–Y splits across a bond M–X, to give M–Y and X–H. It reacts, with no second one to help it, and energies have no zero-point term. A top is a path's highest saddle, and its barrier counts from the lowest minimum found before it, inside the film. A lowest value is among the few bonds that DFT repeated, and a typical one is a mean over about three near the potential's median. Energies over the free gas include the strain of making room in a cell of fixed volume, which a surface would spare, and which can outweigh the bonds' own energies in a dense film or for a large molecule. At a metal, Y usually ends among several cations, of which M is only one and needn't be the nearest, so a film's different bonds can give much the same products. In a silicate X may have no second Si, so that the reaction there cuts no bridge between two Si. These reactions missed our thin check against measurements: the lowest energies of reaction were about 1.1 eV (530%) too low, the measured ones lay between our lowest and typical ones, and one of three orders was wrong. In small molecules all four functionals put such tops about 0.2 eV (15%) under CCSD(T)'s, so their agreement doesn't bound the error. A typical value is also unsure by about 0.2 eV (11 to 27%), from the choice of bonds. In films with a metal, a harder search moved values by up to 0.4 eV (about half their size), and a large molecule's typical ones by far more."], "members": [{"member": "Al–O", "note": "It's over 3 bonds. M and X stay bonded at 2 of them.", "r²SCAN+rVV10": 1.63, "r²SCAN": 1.88, "rev-vdW-DF2": 1.78, "PBE0-D3(BJ)": 1.73}, {"member": "Si–O", "note": "It's over 3 bonds. M and X stay bonded at 2 of them. A doubt at one of them: The path's stretches weren't all joined by saddles' own descents, so it may have a further hump. A doubt at one of them: The path's own end is only 0.06 eV under its top, so the way on to the products' lowest form may pass higher. A doubt at one of them: The path's stretches weren't all joined by saddles' own descents, so it may have a further hump.", "r²SCAN+rVV10": 1.32, "r²SCAN": 1.57, "rev-vdW-DF2": 1.35, "PBE0-D3(BJ)": 1.43}], "agreement": {"margin": 0.1, "all methods": {"on_each_member's_sign": {"agree": 2, "disagree": 0}, "on_each_pair's_order": {"agree": 1, "disagree": 0}}, "r²SCAN against r²SCAN+rVV10": {"on_each_member's_sign": {"agree": 2, "disagree": 0}, "on_each_pair's_order": {"agree": 1, "disagree": 0}, "mean_difference": 0.25, "mean_absolute_difference_as_percent_of_the_mean_size": 16.9, "mean_absolute_difference_in_changes_between_members_as_percent_of_their_mean_size": 0.0}, "rev-vdW-DF2 against r²SCAN+rVV10": {"on_each_member's_sign": {"agree": 2, "disagree": 0}, "on_each_pair's_order": {"agree": 1, "disagree": 0}, "mean_difference": 0.09, "mean_absolute_difference_as_percent_of_the_mean_size": 6.1, "mean_absolute_difference_in_changes_between_members_as_percent_of_their_mean_size": 38.7}, "PBE0-D3(BJ) against r²SCAN+rVV10": {"on_each_member's_sign": {"agree": 2, "disagree": 0}, "on_each_pair's_order": {"agree": 1, "disagree": 0}, "mean_difference": 0.105, "mean_absolute_difference_as_percent_of_the_mean_size": 7.1, "mean_absolute_difference_in_changes_between_members_as_percent_of_their_mean_size": 3.2}}}, {"quantity": "a typical energy of reaction, in eV", "methods_and_checks": ["Plane-wave PAW DFT in VASP 6.6.1, at Γ, in periodic amorphous cells with no surface, which a learned potential quenched or annealed and DFT relaxed. The learned potential PET-MAD searched the bonds, and r²SCAN+rVV10 repeated a few. The other methods are single points at its structures. A molecule H–Y splits across a bond M–X, to give M–Y and X–H. It reacts, with no second one to help it, and energies have no zero-point term. A top is a path's highest saddle, and its barrier counts from the lowest minimum found before it, inside the film. A lowest value is among the few bonds that DFT repeated, and a typical one is a mean over about three near the potential's median. Energies over the free gas include the strain of making room in a cell of fixed volume, which a surface would spare, and which can outweigh the bonds' own energies in a dense film or for a large molecule. At a metal, Y usually ends among several cations, of which M is only one and needn't be the nearest, so a film's different bonds can give much the same products. In a silicate X may have no second Si, so that the reaction there cuts no bridge between two Si. These reactions missed our thin check against measurements: the lowest energies of reaction were about 1.1 eV (530%) too low, the measured ones lay between our lowest and typical ones, and one of three orders was wrong. In small molecules all four functionals put such tops about 0.2 eV (15%) under CCSD(T)'s, so their agreement doesn't bound the error. A typical value is also unsure by about 0.2 eV (11 to 27%), from the choice of bonds. In films with a metal, a harder search moved values by up to 0.4 eV (about half their size), and a large molecule's typical ones by far more."], "members": [{"member": "Al–O", "note": "It's over 3 bonds. M and X stay bonded at 2 of them.", "r²SCAN+rVV10": 0.44, "r²SCAN": 0.7, "rev-vdW-DF2": 0.59, "PBE0-D3(BJ)": 0.54}, {"member": "Si–O", "note": "It's over 3 bonds. M and X stay bonded at 2 of them.", "r²SCAN+rVV10": 0.62, "r²SCAN": 0.88, "rev-vdW-DF2": 0.67, "PBE0-D3(BJ)": 0.73}], "agreement": {"margin": 0.1, "all methods": {"on_each_member's_sign": {"agree": 2, "disagree": 0}, "on_each_pair's_order": {"agree": 0, "disagree": 0, "too_close_to_tell": 1}}, "r²SCAN against r²SCAN+rVV10": {"on_each_member's_sign": {"agree": 2, "disagree": 0}, "on_each_pair's_order": {"agree": 1, "disagree": 0}, "mean_difference": 0.26, "mean_absolute_difference_as_percent_of_the_mean_size": 49.1, "mean_absolute_difference_in_changes_between_members_as_percent_of_their_mean_size": 0.0}, "rev-vdW-DF2 against r²SCAN+rVV10": {"on_each_member's_sign": {"agree": 2, "disagree": 0}, "on_each_pair's_order": {"agree": 0, "disagree": 0, "too_close_to_tell": 1}, "mean_difference": 0.1, "mean_absolute_difference_as_percent_of_the_mean_size": 18.9, "mean_absolute_difference_in_changes_between_members_as_percent_of_their_mean_size": 55.6}, "PBE0-D3(BJ) against r²SCAN+rVV10": {"on_each_member's_sign": {"agree": 2, "disagree": 0}, "on_each_pair's_order": {"agree": 1, "disagree": 0}, "mean_difference": 0.105, "mean_absolute_difference_as_percent_of_the_mean_size": 19.8, "mean_absolute_difference_in_changes_between_members_as_percent_of_their_mean_size": 5.6}}}]}